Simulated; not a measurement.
{"formula": "SrYNi10", "space_group": "Pmmm", "property": "magnetocrystalline anisotropy and orbital moments", "method": {"name": "r²SCAN with spin–orbit coupling, in the projected form, by second variation, summed by tetrahedra, without the spins' canting", "program": "dft", "known_error": "On 20 ferromagnetic metals in our tests, given their measured structures and orders, it had the measured easy direction for 16 and the anisotropy constant within a factor of two for 10, but another order can reverse its sign. r²SCAN has no unique form for spins that can tilt. On 60 random magnets with small cells, in the DFT code but with smearing, older PAW data and coarser k-meshes, the spin–orbit part in its multicollinear form, which we trust less, differed from the projected form's by a median of 21%, and had the other sign for 6."}, "notes": ["The anisotropy field is 2K/M, the magnetic hardness is √(K/μ₀M²), and the bound on the energy product is for a coercivity as large as that field.", "The anisotropy is for 0 K, and includes the dipolar energy. We haven't tested the orbital moments against measurements.", "An element's sites are numbered as they come in the structure.", "The remaining notes are on the crystal's structure and ground state.", "r²SCAN can give a metal moments that are too large, or that the real one lacks, and can choose the wrong order."], "values": {"anisotropy_constant_MJ_per_m3": 0.71, "anisotropy_energy_meV_per_magnetic_atom": 0.073, "easy_axis": "a", "hard_axis": "c", "direction_is_clear_of_the_k_point_error": true, "anisotropy_field_T": 5.9, "magnetic_hardness_parameter": 3.13, "bound_on_the_energy_product_kJ_per_m3": 18, "spin_magnetisation_T": 0.3, "orbital_moments_μB": {"spins along a": {"Y": -0.005, "Ni1": 0.038, "Ni2": 0.051, "Ni3": 0.033, "Ni4": 0.038, "Ni5": 0.043}, "spins along b": {"Y": -0.004, "Ni1": 0.03, "Ni2": 0.043, "Ni3": 0.043, "Ni4": 0.04, "Ni5": 0.038}}}, "structure": {"cell": {"a": 3.903, "b": 4.928, "c": 8.542}, "sites": [["Sr", "1a", 0, 0, 0], ["Y", "1g", 0, 0.5, 0.5], ["Ni", "1d", 0.5, 0, 0.5], ["Ni", "1f", 0.5, 0.5, 0], ["Ni", "2q", 0, 0, 0.3396], ["Ni", "2r", 0, 0.5, 0.1744], ["Ni", "4v", 0.5, 0.255, 0.258]], "relaxed_in": "r²SCAN", "starting_structure": "a calculated one, made by putting other elements into a structure from the Materials Project or the Crystallography Open Database and relaxing it with the learned potential PET-OMat"}, "ground_state": {"method": "r²SCAN", "program": "dft", "energy_above_hull_meV_per_atom": 21, "magnetic_order": "ferromagnetic"}, "notes_on_the_results": {"notes": ["Spin–orbit coupling is added to the collinear state by second variation. In r²SCAN the spin moments within atomic spheres are Sr −0.04, Y −0.08, Ni1 0.54, Ni2 0.58, Ni3 0.46, Ni4 0.50, Ni5 0.55 μB.", "The easiest direction is a. Spins along b cost 0.073 meV per magnetic atom more, and along c, the hardest, 0.078. The barrier between the first two is K = 0.71 MJ/m³, to within about 0.05 from the k-points and how they are summed.", "In meV per magnetic atom, the energy along b less that along a is made of +0.061 from spin–orbit coupling in second variation with smearing, +0.011 from removing the smearing and +0.001 from the dipolar fields between the atoms (without a sample's shape). Half the change in each element's spin–orbit energy is Sr +0.001, Y +0.000, Ni +0.059. That splits what two elements cause together equally between them, and would add up to the first part if second order were exact.", "Orbital moments are means over a site's atoms, projected on orthogonalised (Löwdin) atomic orbitals, in second variation, and positive where parallel to the atom's spin.", "The dipolar part is summed over the spin density of the run without spin–orbit coupling. It leaves out each atom's field on itself, taking an atom to be all the points that lie nearest to it.", "In its projected form, r²SCAN sees the spin density only along the direction that is being tested, so a tilt of the spins away from that direction has no exchange field. Symmetry lets the spins cant when they lie along some of these directions. The projected form leaves out the energy of that canting, which can exceed the whole anisotropy, and reverse its sign.", "The finest k-mesh has 2,048 points. The directions' energies are summed on it by tetrahedra, which have no smearing but converge more slowly with the k-mesh. The density, the spin and orbital moments and the elements' shares have a Gaussian smearing of 0.1 eV. The PAW data and the cutoff, of 528 eV, are the defaults of the DFT code."]}, "run_times": {"this_property": ["r²SCAN single point (12 atoms, 256 k-points, spin-polarised): 30 s on 8 vCPUs (Intel Xeon).", "NumPy and SciPy, dipolar sum over the spin density: 6 s on 8 vCPUs (Intel Xeon).", "r²SCAN single point with force-theorem magnetic anisotropy, continued from the converged state (12 atoms, 256 k-points, 2,048-point k-mesh for the non-self-consistent bands, spin-polarised): 4.9 min on 8 vCPUs (Intel Xeon).", "Together these used 44 vCPU-minutes."]}}